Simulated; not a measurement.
{"formula": "Ba3Ta6Si4O26", "space_group": "P-62m", "property": "spin–orbit splittings at the band edges", "method": {"name": "r²SCAN with spin–orbit coupling", "program": "dft", "known_error": "In our tests on 11 semiconductors with no atom heavier than tellurium, r²SCAN's split-off energies were typically 5% under the measured ones (in Carrier and Wei, arXiv:cond-mat/0403409), while its gaps are usually too narrow, and its spin splittings have had only one test against measurement (Sakano et al., arXiv:1205.3005)."}, "notes": ["The bands, and so the gap, were made self-consistent with spin–orbit coupling, with no atom moved.", "The remaining notes are on the crystal's structure and ground state.", "In a wide-gap oxide of Ti, V, Nb, Ta, Mo or W, the gap in r²SCAN is typically 0 to 15% below the measured edge of absorption, by our tests."], "structure": {"cell": {"a": 9.034, "c": 7.737}, "sites": [["Ba", "3f", 0.3972, 0, 0], ["Ta", "6i", 0.7618, 0, 0.256], ["Si", "4h", "1/3", "2/3", 0.2933], ["O", "2d", "1/3", "2/3", 0.5], ["O", "3f", 0.773, 0, 0], ["O", "3g", 0.7197, 0, 0.5], ["O", "6i", 0.1786, 0, 0.2676], ["O", "12l", 0.1826, 0.6948, 0.2151]], "relaxed_in": "r²SCAN", "starting_structure": "a measured one from the Crystallography Open Database"}, "values": {"r²SCAN_gap_without_the_coupling_eV": 3.63, "r²SCAN_gap_with_the_coupling_eV": 3.6, "valence_top_at": "Γ", "conduction_bottom_at": "Γ", "valence_spin_splitting_meV": 0, "valence_spin_splitting_coefficient_α_eV_Å": "under 0.05", "conduction_spin_splitting_meV": 0, "conduction_spin_splitting_coefficient_α_eV_Å": "under 0.05"}, "ground_state": {"method": "r²SCAN", "program": "dft", "energy_above_hull_meV_per_atom": 0, "magnetic_order": "none"}, "notes_on_the_results": {"notes": ["Without the coupling, the valence edge at M has three levels within 137 meV. With it, the second pair of levels there lies 33 meV lower than the first, and the third 137 meV lower. The closest fit to one threefold level has a split-off energy of 10 meV. That doesn't count as a value, since unrelated levels can fit so small an energy by chance.", "Without the coupling, the conduction edge isn't a threefold level that lies clear of the other bands, so it gets no split-off energy.", "Spins at the valence edge: the band's two branches lie within 1 meV of each other. Near Γ they have no splitting that is linear in k, or one with a coefficient under 0.05 eV Å.", "Spins at the conduction edge: the band's two branches lie within 1 meV of each other. Near Γ they have no splitting that is linear in k, or one with a coefficient under 0.05 eV Å."]}, "run_times": {"this_property": ["r²SCAN+SOC single point with band energies (39 atoms, 3×3×3 k-mesh, with a search for the band edges over many further k-points): 2.0 min on 16 vCPUs (AMD EPYC)."]}}